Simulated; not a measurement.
{"formula": "Si", "space_group": "Fd-3m", "property": "lattice thermal conductivity", "of": {"temperature_K": 600}, "method": {"name": "the phonons' Boltzmann equation with three-phonon, four-phonon and isotope scattering, and wave-like tunnelling between branches, on forces from r²SCAN", "program": "The DFT code, phono3py 4.13 and FourPhonon 1.3, with our own scripts for the force constants", "known_error": "In our test of r²SCAN near 300 K on 44 crystals that are bonded in three dimensions, it lay typically 13% above single crystals' measured values and 50% above polycrystals', and one in ten was off by a factor of 2."}, "notes": ["The conductivity is a mean over directions, for the perfect lattice as it is at 0 K, whether or not that survives to this temperature.", "The force constants were fitted to the forces in 72 randomly displaced supercells.", "The strongest bonds set the cubic forces' share, which says little of a loosely held atom.", "The carriers' medians are weighted by the heat that each mode carries, and that of the free path needn't be the product of the other two. These medians follow whichever modes still carry the heat, so more scattering can raise them.", "Branches are counted from the lowest at each wavevector.", "The phonons' mesh has 9,261 wavevectors, and a listed mode's share of the heat is that of all its equivalent wavevectors together. The modes nearest Γ also stand for the longer waves that the mesh misses, so their shares, and those of the lowest frequencies, depend on the mesh.", "Tunnelling between branches is in the conductivity, and is left out of the shares of the heat and of the medians. Tunnelling isn't calculated again for any figure in grains, with one isotope or without four-phonon scattering.", "The grains' walls are taken to scatter every phonon.", "Wavevectors q are in the reciprocal axes of the conventional cell."], "values": {"conductivity_W_per_m_K": 67, "isotopically_pure_conductivity_W_per_m_K": 69, "conductivity_in_100_nm_grains_W_per_m_K": 29, "lattice_thermal_diffusivity_mm2_per_s": 35, "isochoric_heat_capacity_MJ_per_m3_K": 1.93, "heat_carriers": {"median_free_path_nm": 140, "median_speed_km_per_s": 4.8, "median_lifetime_ps": 26, "percent_of_heat_capacity_that_carries_half_the_heat": 1.8}, "frequency_below_which_heat_is_carried_cm-1": {"50%": 107, "90%": 246}, "percent_of_heat_by_frequency_cm-1": {"0 to 50": 29, "50 to 100": 20, "100 to 150": 17, "150 to 200": 17, "200 to 250": 7, "250 to 300": 3, "300 to 350": 1, "350 to 400": 2, "over 400": 4}, "percent_of_heat_by_branch": {"1": 32, "2": 33, "3": 31, "4": 4, "5": 0, "6": 0}, "modes_that_carry_the_most_heat": [{"branch": 3, "at": "q = (2/21, 0, 0)", "equivalent_wavevectors": 6, "frequency_cm-1": 49, "speed_km_per_s": 8.4, "lifetime_ps": 420, "percent_of_heat": 5.0}, {"branch": 2, "at": "q = (1/21, 1/21, 1/21)", "equivalent_wavevectors": 8, "frequency_cm-1": 25, "speed_km_per_s": 4.8, "lifetime_ps": 760, "percent_of_heat": 4.2}, {"branch": 1, "at": "q = (1/21, 1/21, 1/21)", "equivalent_wavevectors": 8, "frequency_cm-1": 25, "speed_km_per_s": 4.8, "lifetime_ps": 760, "percent_of_heat": 4.2}, {"branch": 3, "at": "q = (1/21, 1/21, 1/21)", "equivalent_wavevectors": 8, "frequency_cm-1": 48, "speed_km_per_s": 9.4, "lifetime_ps": 200, "percent_of_heat": 4.1}, {"branch": 1, "at": "q = (2/21, 2/21, 0)", "equivalent_wavevectors": 12, "frequency_cm-1": 37, "speed_km_per_s": 4.5, "lifetime_ps": 690, "percent_of_heat": 3.8}, {"branch": 1, "at": "q = (1/7, 1/21, 1/21)", "equivalent_wavevectors": 24, "frequency_cm-1": 50, "speed_km_per_s": 5.4, "lifetime_ps": 140, "percent_of_heat": 2.2}, {"branch": 3, "at": "q = (1/7, 1/21, 1/21)", "equivalent_wavevectors": 24, "frequency_cm-1": 86, "speed_km_per_s": 8.7, "lifetime_ps": 53, "percent_of_heat": 2.0}, {"branch": 1, "at": "q = (1/7, 1/7, 1/21)", "equivalent_wavevectors": 24, "frequency_cm-1": 57, "speed_km_per_s": 4.2, "lifetime_ps": 220, "percent_of_heat": 1.8}], "heat_capacity_weighted_anharmonic_linewidth_percent_of_frequency": 0.69, "cubic_forces_at_classical_thermal_displacements_percent_of_harmonic": 19, "four_phonon_percent_of_heat_carrying_phonons_scattering": 15, "tunnelling_percent_of_conductivity": 1}, "structure": {"origin_choice": 2, "cell": {"a": 5.444}, "sites": [["Si", "8a", 0.125, 0.125, 0.125]], "relaxed_in": "r²SCAN", "starting_structure": "a measured one from the Crystallography Open Database"}, "measured": ["The measured thermal conductivity of the lattice is about 144 W/(m K), at room temperature (quoted by Ci et al., Physical Review Letters, 2022).", "Defects scatter too, so a real sample's value tends to lie below a perfect crystal's."], "ground_state": {"method": "r²SCAN", "program": "dft", "energy_above_hull_meV_per_atom": 0, "magnetic_order": "none"}, "notes_on_the_results": {"notes": ["The conductivity would be 19% higher without four-phonon scattering, and 2% lower in the relaxation-time approximation.", "Our own correction for the longest sound waves, which phono3py's mesh samples poorly, gives 10% of the conductivity.", "A separate calculation of its harmonic spectrum, by frozen waves, found no imaginary mode at its own wavevectors.", "The remaining notes are on the crystal's structure and ground state.", "At its size, the gap in r²SCAN is typically 20 to 40% too narrow, by our tests, and can be under half the real one."]}, "run_times": {"this_property": ["Drawing of randomly displaced supercells: 1 s on 4 vCPUs (AMD EPYC).", "r²SCAN single point, 70 runs: from 4 s (18 atoms, 12 k-points) to 26 s (32 atoms, 12 k-points) on 4 vCPUs, summing to 13 min.", "r²SCAN single point, 6 runs: from 6 s (32 atoms, 15 k-points) to 15 s (30 atoms, 32 k-points) on 16 vCPUs, summing to 69 s.", "phono3py and FourPhonon, phonon Boltzmann transport with three-phonon scattering and randomly sampled four-phonon processes, after a fit of force constants to given forces (2 atoms, 9,261 three-phonon q-points): 2.2 min on 16 vCPUs (AMD EPYC).", "Together these used 1.8 vCPU-hours."]}}